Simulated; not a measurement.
{"series": "Ni(iPr-dad)2* → Ni(CH3CH(CH2)NCHCHNCH(CH3)CH3)(iPr-dad)* + H* (iPr-dad is 1,4-diisopropyl-1,4-diazabutadiene, C8H16N2), on the clean faces of conductors", "what_changes": "the face", "about": "These values are gathered from the members' own records, and the series may have further members that aren't given here. A pair of members is compared in the methods that have both. The methods disagree on it if two put it in opposite orders, each by more than any stated margin, and it's otherwise too close to tell if one is within that margin. Signs are counted likewise. A percentage is null where the mean size is within the margin. Agreement between methods doesn't show that they're right.", "quantities": [{"quantity": "the reaction's energy, in eV", "methods_and_checks": ["Plane-wave PAW DFT. rev-vdW-DF2 made the structures and vibrations, from starts that learned potentials proposed, and r²SCAN+rVV10, optB88-vdW and RPBE are single points on those structures. optB88-vdW is close kin to rev-vdW-DF2, so their agreement shows little, and RPBE has no dispersion, so it binds large fragments too weakly. A star marks what is adsorbed. Each fragment is alone in its cell on a clean face, where a film that grows is crowded and rough. Energies are electronic, with no zero-point energy unless they say so. Against 9 binding energies of H, O and small molecules on Ru, Rh and Ir, derived from measurements, the mean absolute error was 0.33 eV (29% of the mean size) in rev-vdW-DF2, 0.49 (43%) in r²SCAN+rVV10, 0.33 (29%) in optB88-vdW and 0.29 (25%) in RPBE. In rev-vdW-DF2, all of them were too strong. RPBE's error is mostly that of NH₃ and two alkanes, which it binds too weakly or not at all. In rev-vdW-DF2, 7 differences between them of over 0.2 eV (0.61 on average) were 25% off, and 100% had the right sign. So rev-vdW-DF2 missed our pass mark (0.2 eV and 25%, with differences under 50% off and 85% right in sign). Trends between faces are barely tested. No measured case had a halogen, a precursor or a large ligand, or was on Mo or a compound. In all 26 whole reactions that were checked against tabulated enthalpies (of metal halides, carbonyls and RuO₄), all four methods put the way from the gaseous precursor to the film too far uphill, by a mean 1.6 to 1.9 eV a molecule (47% to 57% of the mean size). Their spread doesn't show this error, and how it's shared among the steps is unknown."], "members": [{"member": "NiAl(100)", "note": "Ni(iPr-dad)2* is taken as it lands from the gas, with no full bond from its Ni to the slab. A form with one may be much lower, and may be the one in which it lands on another face.", "rev-vdW-DF2": -4.15, "r²SCAN+rVV10": -3.77, "optB88-vdW": -4.16, "RPBE": -3.34}, {"member": "δ-Ni₂Si(100)", "note": "Ni(iPr-dad)2* is taken as it lands from the gas, with no full bond from its Ni to the slab. A form with one may be much lower, and may be the one in which it lands on another face. Ni(iPr-dad)2* has a moment in r²SCAN+rVV10 that differs from rev-vdW-DF2's by over 2 μB, so that energy may include the slab's own magnetism.", "rev-vdW-DF2": -0.94, "r²SCAN+rVV10": -0.75, "optB88-vdW": -0.8, "RPBE": -0.04}], "agreement": {"margin": 0.05, "all methods but RPBE": {"on_each_member's_sign": {"agree": 2, "disagree": 0}, "on_each_pair's_order": {"agree": 1, "disagree": 0}}, "all methods": {"on_each_member's_sign": {"agree": 1, "disagree": 0, "too_close_to_tell": 1}, "on_each_pair's_order": {"agree": 1, "disagree": 0}}, "r²SCAN+rVV10 against rev-vdW-DF2": {"on_each_member's_sign": {"agree": 2, "disagree": 0}, "on_each_pair's_order": {"agree": 1, "disagree": 0}, "mean_difference": 0.285, "mean_absolute_difference_as_percent_of_the_mean_size": 11.2, "mean_absolute_difference_in_changes_between_members_as_percent_of_their_mean_size": 5.9}, "optB88-vdW against rev-vdW-DF2": {"on_each_member's_sign": {"agree": 2, "disagree": 0}, "on_each_pair's_order": {"agree": 1, "disagree": 0}, "mean_difference": 0.065, "mean_absolute_difference_as_percent_of_the_mean_size": 2.9, "mean_absolute_difference_in_changes_between_members_as_percent_of_their_mean_size": 4.7}, "RPBE against rev-vdW-DF2": {"on_each_member's_sign": {"agree": 1, "disagree": 0, "too_close_to_tell": 1}, "on_each_pair's_order": {"agree": 1, "disagree": 0}, "mean_difference": 0.855, "mean_absolute_difference_as_percent_of_the_mean_size": 33.6, "mean_absolute_difference_in_changes_between_members_as_percent_of_their_mean_size": 2.8}}}, {"quantity": "the barrier, as the rise from the reactants to the highest of them, the top and the products, in eV", "methods_and_checks": ["Plane-wave PAW DFT. rev-vdW-DF2 made the structures and vibrations, from starts that learned potentials proposed, and r²SCAN+rVV10, optB88-vdW and RPBE are single points on those structures. optB88-vdW is close kin to rev-vdW-DF2, so their agreement shows little, and RPBE has no dispersion, so it binds large fragments too weakly. A star marks what is adsorbed. Each fragment is alone in its cell on a clean face, where a film that grows is crowded and rough. Energies are electronic, with no zero-point energy unless they say so. Against 15 barriers of small molecules on Ru, Rh, Ir and NiAl, derived from measurements (three are those of functionals that match molecular beams, one of them RPBE), the mean absolute error was 0.41 eV (46% of the mean size) in rev-vdW-DF2, 0.50 (55%) in r²SCAN+rVV10, 0.35 (39%) in optB88-vdW and 0.16 (18%) in RPBE. On average rev-vdW-DF2 put the 7 from the gas 0.56 eV (77%) too low, the 5 splittings on the surface 0.29 eV (31%) too low and the 3 recombinations 0.28 eV (22%) too high. In rev-vdW-DF2, 29 differences between them of over 0.2 eV (0.87 on average) were 58% off, and 86% had the right sign. So rev-vdW-DF2 missed our pass mark (0.2 eV and 25%, with differences under 50% off and 85% right in sign). RPBE met it. Trends between faces are barely tested. No measured case had a halogen, a precursor or a large ligand, or was on Mo or a silicide. In all 26 whole reactions that were checked against tabulated enthalpies (of metal halides, carbonyls and RuO₄), all four methods put the way from the gaseous precursor to the film too far uphill, by a mean 1.6 to 1.9 eV a molecule (47% to 57% of the mean size). Their spread doesn't show this error, and how it's shared among the steps is unknown."], "members": [{"member": "NiAl(100)", "note": "Ni(iPr-dad)2* is taken as it lands from the gas, with no full bond from its Ni to the slab. A form with one may be much lower, and may be the one in which it lands on another face.", "rev-vdW-DF2": 1.15, "r²SCAN+rVV10": 1.23, "optB88-vdW": 1.21, "RPBE": 1.19}, {"member": "δ-Ni₂Si(100)", "note": "Ni(iPr-dad)2* is taken as it lands from the gas, with no full bond from its Ni to the slab. A form with one may be much lower, and may be the one in which it lands on another face. Ni(iPr-dad)2* has a moment in r²SCAN+rVV10 that differs from rev-vdW-DF2's by over 2 μB, so that energy may include the slab's own magnetism. ", "rev-vdW-DF2": 0.95, "r²SCAN+rVV10": 1.05, "optB88-vdW": 1.01, "RPBE": 0.89}], "agreement": {"margin": 0.05, "all methods but RPBE": {"on_each_member's_sign": {"agree": 2, "disagree": 0}, "on_each_pair's_order": {"agree": 1, "disagree": 0}}, "all methods": {"on_each_member's_sign": {"agree": 2, "disagree": 0}, "on_each_pair's_order": {"agree": 1, "disagree": 0}}, "r²SCAN+rVV10 against rev-vdW-DF2": {"on_each_member's_sign": {"agree": 2, "disagree": 0}, "on_each_pair's_order": {"agree": 1, "disagree": 0}, "mean_difference": 0.09, "mean_absolute_difference_as_percent_of_the_mean_size": 8.6, "mean_absolute_difference_in_changes_between_members_as_percent_of_their_mean_size": 10.0}, "optB88-vdW against rev-vdW-DF2": {"on_each_member's_sign": {"agree": 2, "disagree": 0}, "on_each_pair's_order": {"agree": 1, "disagree": 0}, "mean_difference": 0.06, "mean_absolute_difference_as_percent_of_the_mean_size": 5.7, "mean_absolute_difference_in_changes_between_members_as_percent_of_their_mean_size": 0.0}, "RPBE against rev-vdW-DF2": {"on_each_member's_sign": {"agree": 2, "disagree": 0}, "on_each_pair's_order": {"agree": 1, "disagree": 0}, "mean_difference": -0.01, "mean_absolute_difference_as_percent_of_the_mean_size": 4.8, "mean_absolute_difference_in_changes_between_members_as_percent_of_their_mean_size": 50.0}}}]}